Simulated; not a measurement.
{"formula": "LaYCo2Ge4", "space_group": "Amm2", "property": "plasma frequency and Fermi velocity", "method": {"name": "r²SCAN", "program": "The DFT code and BoltzTraP2 26.3.1", "known_error": "In our tests on 28 metals, its plasma frequencies missed the measured ones by 13% in the median and were mostly too high, most of all in the magnets Fe and FeSn, at 1.7 and 2.6 times the measured."}, "notes": ["BoltzTraP2 interpolated the bands from 1514 irreducible k-points. The sums over the Fermi surface are at 300 K, without spin–orbit coupling, averaged over magnetic domains. The plasma frequency is Drude's, unscreened. All electrons are taken to have one mean free path λ, which isn't calculated. Correlations that make electrons heavier are left out.", "These are the figures of the magnetic order that is given, and can change much with that order.", "The remaining notes are on the crystal's structure and ground state.", "r²SCAN puts the magnetic metals Cr, Fe and Co too low in energy beside many of their compounds, so one that has been made can seem unstable, most of all where that element is among its competing phases."], "caution": "The crystal's structure or ground state is in some doubt; see the notes after the results.", "structure": {"cell": {"a": 4.171, "b": 4.222, "c": 16.751}, "sites": [["La", "2a", 0, 0, 0], ["Y", "2b", 0.5, 0, 0.22], ["Co", "2a", 0, 0, 0.7908], ["Co", "2b", 0.5, 0, 0.4295], ["Ge", "2a", 0, 0, 0.3565], ["Ge", "2a", 0, 0, 0.6572], ["Ge", "2b", 0.5, 0, 0.5687], ["Ge", "2b", 0.5, 0, 0.856]], "relaxed_in": "r²SCAN", "starting_structure": "a calculated one from the Open Quantum Materials Database"}, "values": {"plasma_frequency_eV": 2.56, "rms_fermi_velocity_1e5_m_per_s": 3.39, "resistivity_times_mean_free_path_1e-16_ohm_m2": 28.8, "lowest_plasma_frequency_eV": 1.7, "highest_plasma_frequency_eV": 3.28, "resistivity_times_mean_free_path_along_best_axis_1e-16_ohm_m2": 20.0, "resistivity_times_mean_free_path_along_worst_axis_1e-16_ohm_m2": 56.0}, "ground_state": {"method": "r²SCAN", "program": "dft", "energy_above_hull_meV_per_atom": 12, "magnetic_order": "antiferromagnetic"}, "notes_on_the_results": {"notes": ["The plasma frequency is 3.28 eV along a, 2.46 along b and 1.70 along c, with a root mean square of 2.56. On their own k-mesh, these sums have 0.40 states per eV and atom at the Fermi level.", "The resistivity times λ is 20.0 × 10⁻¹⁶ Ω m² along a, 27.5 along b and 56.0 along c, with a harmonic mean of 28.8.", "The remaining notes are on the crystal's structure and ground state.", "Only some starts reach its moments, and DFT often gives such a metal moments that the real one lacks, so this one's may not be real."]}, "run_times": {"this_property": ["r²SCAN single point with band energies, 9 runs (16 atoms, 288 k-points, spin-polarised): from 1.8 min (bands at 86 k-points) to 3.9 min (bands at 505 k-points) on 16 vCPUs (AMD EPYC), summing to 26 min.", "BoltzTraP2, band interpolation and Boltzmann transport, 4 runs (16 atoms, 14 bands): from 5 s (86 irreducible k-points) to 16 s (1,514 irreducible k-points) on 4 vCPUs (AMD EPYC), summing to 32 s.", "Together these used 7.0 vCPU-hours."]}}